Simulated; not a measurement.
{"formula": "BaGeO3", "space_group": "P2_12_12_1", "property": "core-level binding energy in X-ray photoemission", "of": {"line": "Ge 3d5/2"}, "method": {"name": "HSE06 without the valence electrons' spin–orbit coupling, with a core electron taken out of one atom in a supercell of 80 atoms, and the valence electrons relaxed (ΔSCF)", "program": "dft", "known_error": "In our tests without moments, this calculation in HSE06 put 15 measured lines of elements past Ti too low by 0.4 to 2.8 eV, so only differences between one element's crystals should be set against measurements."}, "notes": ["The hole leaves the supercell charged. The DFT code adds 0.59 eV for its periodic images, with the electrons' permittivity of 3.1 that it gives in r²SCAN.", "Counted from the valence band's top, an energy tells as much of that top as of the atom's charge, and a spectrum that is counted from the Fermi level would lie higher.", "The energies are the calculation's own, with no measured line to set their scale. In the supercell, the DFT code's search for a lower state of the electrons was off. Satellites, vibrations and surfaces are left out.", "The remaining notes are on the crystal's structure and ground state.", "A real form can lie above another if it is made at high pressure or temperature. DFT can also misrank two forms, as r²SCAN puts rutile above anatase, and hcp Co above bcc.", "The gap in r²SCAN is typically 20 to 30% too narrow, by our tests."], "values": {"binding_energy_from_the_valence_band_top_eV": 28.04, "counted_from": "the valence band's top"}, "structure": {"cell": {"a": 4.625, "b": 5.733, "c": 12.88}, "sites": [["Ba", "4a", 0.2239, 0.1832, 0.3606], ["Ge", "4a", 0.1745, 0.8072, 0.5761], ["O", "4a", 0.2096, 0.2864, 0.9491], ["O", "4a", 0.2371, 0.1025, 0.5884], ["O", "4a", 0.2446, 0.6154, 0.6757]], "relaxed_in": "r²SCAN", "starting_structure": "a calculated one from the Materials Project"}, "ground_state": {"method": "r²SCAN", "program": "dft", "energy_above_hull_meV_per_atom": 15, "magnetic_order": "none"}, "notes_on_the_results": {"notes": ["The same calculation in plain r²SCAN gives 29.66 eV. Part of that difference is the core's own, and alike in all of the element's crystals.", "The remaining notes are on the crystal's structure and ground state.", "The crystal lies 15 meV per atom above another structure of this formula, one from OQMD in space group C2/c."]}, "run_times": {"this_property": ["HSE06 single point (20 atoms, 16 k-points): 45 s on 16 vCPUs (AMD EPYC).", "r²SCAN DFPT permittivity and Born charges with their ground state (20 atoms, 24 k-points, 6×6×6 k-mesh for the field's response in a reduced basis): 5.8 min on 16 vCPUs (AMD EPYC).", "pydefect, image-charge correction: 3 s on 4 vCPUs (AMD EPYC).", "HSE06 ΔSCF core-level binding energy from a ground state and a spin-polarised core-hole run (80 atoms, 4 k-points): 34 min on 32 vCPUs (Intel Xeon).", "r²SCAN single point (20 atoms, 16 k-points): 6 s on 4 vCPUs (AMD EPYC).", "r²SCAN ΔSCF core-level binding energy from a ground state and a spin-polarised core-hole run (80 atoms, 4 k-points): 52 s on 16 vCPUs (AMD EPYC).", "Together these used 20 vCPU-hours."]}}